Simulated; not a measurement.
{"formula": "Cs2ScGaTe4", "space_group": "Fddd", "property": "relaxed structure and formation energy", "method": {"name": "r²SCAN+rVV10", "program": "dft"}, "notes": ["A learned potential took the relaxation's first steps, and DFT finished it. No distortion of lower symmetry was looked for, except any that an order of spins or orbitals brings, so the crystal may be unstable against one.", "The values with spin–orbit coupling rest on a further run, with no atom moved. All the others leave it out.", "The hull is built from a list of measured and predicted phases of these elements, in the same method. Most of those were relaxed by a learned potential and then loosely by DFT, which in a few left the potential's cell as it was.", "In our tests the cohesive energies of 22 transition metals missed by 0.4 eV per atom on average, and a compound carries its elements' errors in proportion.", "The formation energy is relative to bcc Cs, hcp Sc (ferromagnetic in r²SCAN+rVV10, unlike the real metal; the moments lower that metal by about 40 meV per Sc atom), α-Ga and trigonal Te.", "Our list of phases has no other structure of this formula, so none was compared.", "The gap in r²SCAN+rVV10 is typically 20 to 30% too narrow, by our tests."], "values": {"formation_energy_eV_per_atom": -1.125, "energy_above_hull_meV_per_atom": 66, "cohesive_energy_eV_per_atom": 3.48, "band_gap_eV": 2.03, "gap_is_direct": true, "least_direct_gap_eV": 2.03, "density_g_per_cm3": 4.41, "volume_Å3_per_atom": 41.89, "magnetic_order": "none", "formation_energy_with_spin_orbit_eV_per_atom": -1.12, "band_gap_with_spin_orbit_eV": 2.02, "least_direct_gap_with_spin_orbit_eV": 2.02, "dimensions_of_bonding": 3, "is_polar": false, "nearest_neighbours_Å": {"Ga–Te": 2.64, "Sc–Te": 2.76, "Cs–Te": 3.9}, "neighbours": {"Cs": "8 Te (2 at 3.90, 2 at 4.06 and 4 at 4.10 Å)", "Sc": "4 Te at 2.76 Å and 2 Ga at 3.26 Å [ScTe₄ tetrahedron, angles 102 to 114°]", "Ga": "4 Te at 2.64 Å and 2 Sc at 3.26 Å [GaTe₄ tetrahedron]", "Te": "1 Ga at 2.64 Å, 1 Sc at 2.76 Å (Ga–Te–Sc 74°) and 4 Cs (1 at 3.90, 1 at 4.06 and 2 at 4.10 Å)"}, "lowest_mixture_of_other_formulas": [{"formula": "CsGaTe2", "space_group": "C2/c", "share_of_atoms": 0.5, "formation_energy_eV_per_atom": -0.895, "structure_is_from": "the Materials Project"}, {"formula": "CsScTe2", "space_group": "P6_3/mmc", "share_of_atoms": 0.5, "formation_energy_eV_per_atom": -1.485, "structure_is_from": "Alexandria"}], "energy_above_that_mixture_meV_per_atom": 66}, "structure": {"origin_choice": 2, "cell": {"a": 6.525, "b": 15.058, "c": 27.286}, "sites": [["Cs", "16g", 0.125, 0.125, 0.3046], ["Sc", "8a", 0.125, 0.125, 0.125], ["Ga", "8b", 0.125, 0.125, 0.625], ["Te", "32h", 0.1101, 0.2735, 0.8196]], "relaxed_in": "r²SCAN+rVV10", "before_relaxation": {"source": "a calculated one from the Alexandria database", "space_group": "Fddd", "origin_choice": 2, "cell": {"a": 6.579, "b": 15.761, "c": 27.888}, "sites": [["Cs", "16g", 0.125, 0.125, 0.3056], ["Sc", "8a", 0.125, 0.125, 0.125], ["Ga", "8b", 0.125, 0.125, 0.625], ["Te", "32h", 0.111, 0.2761, 0.8207]]}}, "notes_on_the_results": {"notes": ["Through its 4 Te, Sc shares edges with 2 Ga. Through its 4 Te, Ga shares edges with 2 Sc. That count leaves out Cs.", "No moments survive from a start with parallel spins.", "The band gap is direct, at Γ."], "on_the_method": {"known_error": "On compounds with a large volume per atom in our tests, it missed measured formation enthalpies by 0.06 eV per atom and volumes by 1.7% on average. Its competing phases and elements may have used any of our builds. Put on one zero, their energies agreed within 0.13 meV per atom in nine of ten, but about one magnetic run in fifty ended in another state."}}, "run_times": {"relaxation_and_ground_state": ["The learned potential PET-MAD, first guess at the structure, which DFT may not use (16 atoms): 18 s on 4 vCPUs (Intel Xeon).", "r²SCAN+rVV10 single point, 2 runs (16 atoms): 16 s (12 k-points) and 42 s (20 k-points, spin-polarised) on 4 vCPUs (Intel Xeon).", "r²SCAN+rVV10 relaxation, 2 runs (16 atoms): 13 s (81 k-points, 2 steps) and 28 s (20 k-points, 7 steps) on 16 vCPUs (Intel Xeon).", "r²SCAN+rVV10 single point with band energies (16 atoms, 20 k-points, bands at 30 k-points): 17 s on 16 vCPUs (Intel Xeon).", "r²SCAN+rVV10 single point with band energies (16 atoms, 20 k-points, bands at 4 k-points): 18 s on 4 vCPUs (Intel Xeon).", "r²SCAN+rVV10+SOC single point with band energies (16 atoms, 12 k-points, bands at 9 k-points): 27 s on 16 vCPUs (Intel Xeon).", "Together these used 29 vCPU-minutes."]}}